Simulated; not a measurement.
{"formula": "Mn3SnCl8", "space_group": "R-3m", "property": "Mössbauer parameters", "of": {"nucleus": "119Sn"}, "method": {"name": "r²SCAN+rVV10", "program": "dft", "known_error": "In our tests its isomer shifts missed 27 measured ones by 0.12 mm/s on average, and its splittings were typically a quarter off, and too large for tin(II)."}, "notes": ["The parameters are for atoms at rest. Velocities are for the γ ray of 23.87 keV. They are calculated without the U, on the structure and in the magnetic order that r²SCAN+U+rVV10 gave. The splitting has the sign of eQVzz, for the excited level's tabulated quadrupole moment Q of −132 mb (Stone, IAEA, INDC(NDS)-0833, 2021).", "The hyperfine field rests on the calculated magnetic order, leaves out its orbital and dipolar parts, and isn't given as a value. At Sb in Pd₂MnSb it was 15% too large (Phys. Rev. C 13, OSTI 7362589).", "The isomer shift is against CaSnO₃ or SnO₂, from the density at the nucleus by a straight line that is fitted to the measured shifts of 27 sites. How well it ranks similar crystals hasn't been tested.", "Spin–orbit coupling is left out, which can move the gradients at and beside Sn. In our tests it moved some heavy elements' by next to nothing, and Bi's in Bi₂Se₃ by over half.", "The gradients are those of the magnetic state, whose order, uneven filling of the orbitals or slight distortion can give a site a gradient or an asymmetry that the structure's symmetry forbids.", "The remaining notes are on the crystal's structure and ground state.", "In our tests on five chlorides and bromides, the gap in r²SCAN with a U was up to 1.5 eV too narrow.", "r²SCAN+U+rVV10 can choose the wrong magnetic order, or give one to a crystal that really has none."], "caution": "The crystal's structure or ground state is in some doubt; see the notes after the results.", "structure": {"cell": {"a": 7.689, "c": 17.307}, "sites": [["Mn", "9d", 0.5, 0, 0.5], ["Sn", "3b", 0, 0, 0.5], ["Cl", "6c", 0, 0, 0.2467], ["Cl", "18h", 0.1521, 0.8479, 0.0856]], "relaxed_in": "r²SCAN+U+rVV10 (U = 1.7 eV on Mn)", "starting_structure": "a calculated one from the Alexandria database"}, "values": {"sites": {"Sn": {"isomer_shift_mm_per_s": 4.43, "quadrupole_splitting_mm_per_s": -0.33, "Vzz_1e21_V_per_m2": 3.93, "asymmetry": 0, "Vzz_axis": "along c", "contact_hyperfine_field_T": null}}}, "ground_state": {"method": "r²SCAN+U+rVV10", "program": "dft", "energy_above_hull_meV_per_atom": 47, "magnetic_order": "antiferromagnetic", "kind_of_order_is_decided_in_this_method": false}, "notes_on_the_results": {"notes": ["At Sn the calculation gives a contact hyperfine field of size 6.9 T.", "By Löwdin's projections, Sn's valence shell holds 1.97 s and 1.37 p electrons, of which the p orbital along the axis of Vzz holds 0.41 electrons, and the two across it 0.48 each on average. These counts move charge from anions to cations, so they compare only between sites with like neighbours, and to about 0.03 electron. In our tests an imbalance of under 0.2 electron followed the gradient poorly. In a few test crystals an s electron was worth about +3.6 mm/s of shift, and a p electron −0.4.", "The remaining notes are on the crystal's structure and ground state.", "The crystal's relaxation began in space group C2/m with 12 atoms in the primitive cell, and ended within 0.03 Å of the higher symmetry of space group R-3m.", "The magnetic order is undecided, since the lowest states are too close to rank with confidence.", "The gap depends on the order: in r²SCAN+U+rVV10 and on the same k-points, another state, with a net moment of 15.0 μB per formula unit, has a gap that is 0.10 eV narrower."]}, "run_times": {"this_property": ["r²SCAN+rVV10 single point, 2 runs (24 atoms, spin-polarised): 6 s (18 k-points) and 19 s (72 k-points) on 16 vCPUs.", "r²SCAN+rVV10 single point with electric field gradients (24 atoms, 72 k-points, spin-polarised): 71 s on 16 vCPUs (Intel Xeon).", "r²SCAN+rVV10 single point (24 atoms, 72 k-points, spin-polarised): 44 s on 16 vCPUs (Intel Xeon).", "Together these used 37 vCPU-minutes."]}}